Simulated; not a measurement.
{"formula": "Zr5CuIn3", "space_group": "P-62m", "property": "a calculation that gave no result", "of": {"calculation": "the vibrations' shifts with pressure"}, "method": {"name": "the vibrations' shifts with pressure, for the crystal as relaxed in r²SCAN", "program": "dft"}, "caution": "The crystal's structure or ground state is in some doubt; see the notes after the results.", "structure": {"cell": {"a": 8.688, "c": 5.911}, "sites": [["Zr", "3f", 0.257, 0, 0], ["Zr", "3g", 0.7291, 0, 0.5], ["Zr", "4h", "1/3", "2/3", 0.249], ["Cu", "2e", 0, 0, 0.2776], ["In", "3f", 0.6139, 0, 0], ["In", "3g", 0.38, 0, 0.5]], "relaxed_in": "r²SCAN", "starting_structure": "a calculated one from the Materials Project"}, "ground_state": {"method": "r²SCAN", "program": "dft", "energy_above_hull_meV_per_atom": 36, "magnetic_order": "antiferromagnetic"}, "notes_on_the_results": {"notes": ["It was stopped before it finished.", "The remaining notes are on the crystal's structure and ground state.", "The crystal's relaxation began in space group P6_3/mcm with 18 atoms in the primitive cell, and didn't keep that symmetry.", "Only some starts reach its moments, and DFT often gives such a metal moments that the real one lacks, so this one's may not be real."]}, "run_times": {"this_calculation": ["r²SCAN relaxation in a fixed cell, 5 runs (36 atoms, 180 k-points, spin-polarised): from 2.8 min (2 steps) to 6.3 min (4 steps) on 16 vCPUs (AMD EPYC), summing to 23 min.", "r²SCAN finite-difference Γ-point phonons with their ground state, unfinished (36 atoms, 180 k-points, spin-polarised): 10 h on 16 vCPUs (AMD EPYC).", "Together these used 166 vCPU-hours."]}}